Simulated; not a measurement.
{"formula": "Mg31ZnO32", "space_group": "Pm-3m", "property": "spin–orbit splittings at the band edges", "method": {"name": "r²SCAN with spin–orbit coupling", "program": "dft", "known_error": "In our tests on 11 semiconductors with no atom heavier than tellurium, r²SCAN's split-off energies were typically 5% under the measured ones (in Carrier and Wei, arXiv:cond-mat/0403409), while its gaps are usually too narrow, and its spin splittings have had only one test against measurement (Sakano et al., arXiv:1205.3005)."}, "notes": ["The bands, and so the gap, were made self-consistent with spin–orbit coupling, with no atom moved.", "The crystal has an inversion, which with time reversal keeps every level twofold, so no band's spins are split.", "But for a few atoms, the crystal's cell is nearly 32 copies of a smaller one. The smaller cell's bands and phonon branches are folded into this one's zone, so a gap may be direct, or a state or mode lie at Γ, only by that folding.", "The remaining notes are on the crystal's structure and ground state.", "The gap in r²SCAN is typically 20 to 30% too narrow, by our tests."], "values": {"r²SCAN_gap_without_the_coupling_eV": 5.35, "r²SCAN_gap_with_the_coupling_eV": 5.35, "valence_top_at": "M", "conduction_bottom_at": "Γ", "valence_spin_splitting_meV": 0, "valence_spin_splitting_coefficient_α_eV_Å": 0, "conduction_spin_splitting_meV": 0, "conduction_spin_splitting_coefficient_α_eV_Å": 0}, "structure": {"cell": {"a": 8.413}, "sites": [["Mg", "1a", 0, 0, 0], ["Mg", "3c", 0, 0.5, 0.5], ["Mg", "3d", 0.5, 0, 0], ["Mg", "12i", 0, 0.2501, 0.2501], ["Mg", "12j", 0.5, 0.2501, 0.2501], ["Zn", "1b", 0.5, 0.5, 0.5], ["O", "6e", 0.2499, 0, 0], ["O", "6f", 0.2472, 0.5, 0.5], ["O", "8g", 0.2502, 0.2502, 0.2502], ["O", "12h", 0.2498, 0.5, 0]], "relaxed_in": "r²SCAN", "starting_structure": "a guess, made by putting other elements into another crystal's structure, and relaxing or resizing it with learned potentials"}, "ground_state": {"method": "r²SCAN", "program": "dft", "energy_above_hull_meV_per_atom": 3, "magnetic_order": "none"}, "notes_on_the_results": {"notes": ["Without the coupling, neither edge is a threefold level that lies clear of the other bands, so no split-off energy is given."]}, "run_times": {"this_property": ["r²SCAN+SOC single point with band energies (64 atoms, 3×3×3 k-mesh, with a search for the band edges over many further k-points): 38 s on 16 vCPUs (AMD EPYC)."]}}